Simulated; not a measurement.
{"formula": "La3Au3Zn8", "space_group": "Immm", "property": "orbital make-up of the electronic states", "method": {"name": "r²SCAN, with Löwdin's projections of the states", "program": "our DFT code", "known_error": "In our tests on 61 crystals, our DFT code and VASP agreed within 0.05 eV on a centre and 1 point on a share nine times in ten, but another choice of orbitals often changes a share by 10 to 60% of itself, and typically moves a centre by 0.1 eV, or by 0.3 for an early metal's d and 0.7 for a metal's p."}, "notes": ["Our DFT code projects the states on free atoms' orbitals, made orthogonal by Löwdin's method, and our own script averages over energy, so counts and shares are approximate.", "A shell's centre is the mean energy of the middle 80% of its filled states, over all its element's atoms, and its marks are the means around their 10% and 90% points. Its count includes its share of the bonds, so a formally empty shell has one too.", "In our tests against measurement (in arXiv:1505.05245 and arXiv:2007.11150), r²SCAN put the d states of Zn and Cd 1.6 to 3.2 eV too high.", "Energies are from the Fermi level, and states are counted down to −12 eV, or −17 for La 5d and Zn 3d. A shell may have gaps between its marks, so its centre is a mean and needn't be a level. Weight in a distant band can pull a mark far out, and the centre too.", "Densities of states are of both spins, and are converged to about 5%, except beside narrow peaks and in dips. Those at the Fermi level are averaged over about 0.1 eV, so beside a steep edge they take in its tail.", "The d shell of La is wide enough to take in part of the neighbours' states, so its weight in the filled states and at the Fermi level can be too high.", "The f shell of La is empty in the free atom, so its count is mixed in from other states, and its weight in the filled states and at the Fermi level depends much on the projection.", "These states are calculated without spin–orbit coupling, which would split Au 5d."], "caution": "Some of these results are doubtful; see the notes after them.", "values": {"filled_shells": {"La 5d": {"electrons_per_atom": 2.9, "centre_eV": -2.39, "lower_mark_eV": -6.4, "upper_mark_eV": -0.3}, "La 4f": {"electrons_per_atom": 0.2, "centre_eV": -1.73, "lower_mark_eV": -5.8, "upper_mark_eV": -0.2}, "Au 5d": {"electrons_per_atom": 9.7, "centre_eV": -4.89, "lower_mark_eV": -6.3, "upper_mark_eV": -3.7}, "Zn 3d": {"electrons_per_atom": 10.0, "centre_eV": -7.53, "lower_mark_eV": -7.9, "upper_mark_eV": -7.0}}, "states_at_the_fermi_level_per_eV_per_atom": 0.51, "mean_states_per_eV_per_atom_in_ranges_from_the_fermi_level": {"−1.5 to 0 eV": 0.43, "−0.3 to 0 eV": 0.42, "0 to 0.3 eV": 0.57, "0 to 1.5 eV": 0.48}, "shares_at_the_fermi_level_percent": {"La 5d": 51, "La 4f": 4, "Au 5d": 3, "Zn 3d": 1, "the rest": 40}, "states_at_the_fermi_level_per_eV_per_atom_of_its_element": {"La 5d": 1.21, "La 4f": 0.11, "Au 5d": 0.077, "Zn 3d": 0.01}}, "structure": {"cell": {"a": 4.471, "b": 9.252, "c": 13.331}, "sites": [["La", "2a", 0, 0, 0], ["La", "4i", 0, 0, 0.3116], ["Au", "2d", 0.5, 0, 0.5], ["Au", "4h", 0, 0.2334, 0.5], ["Zn", "8l", 0, 0.2791, 0.1316], ["Zn", "8l", 0, 0.3606, 0.3243]], "relaxed_in": "r²SCAN", "starting_structure": "a calculated one from the Alexandria database"}, "ground_state": {"method": "r²SCAN", "program": "our DFT code", "energy_above_hull_meV_per_atom": 50, "magnetic_order": "none"}, "notes_on_the_results": {"notes": ["Within 1.5 eV of the Fermi level the density of states, per eV and atom and averaged over about 0.1 eV, is highest (0.60) at −0.60 eV. Within 1.5 eV of the Fermi level it is lowest (0.29) at the lower end of that range.", "The rest of the states lies in shells that aren't named, such as most elements' outer s, or in no orbital, as between the atoms. At the Fermi level it is so large that the named shells are a poor description. Most metals' empty p shells aren't projected on, so their neighbours' counts and shares take in part of that weight.", "The remaining notes are on the crystal's structure and ground state.", "Another structure of this formula, one from Alexandria in space group C2/m, lies 36 meV per atom below the crystal."]}, "run_times": {"this_property": ["Our DFT code, r²SCAN single point with density of states (14 atoms, 9×9×9 k-mesh, 16×16×16 k-mesh for the density of states): 3.0 min on 16 vCPUs (Intel Xeon)."]}}